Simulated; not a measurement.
{"formula": "NaEuHfNbO6", "space_group": "F-43m", "property": "refractive index and optical absorption", "method": {"name": "r²SCAN by independent particles, moved to HSE06's gap, without excitons, local fields, phonons or spin–orbit coupling", "program": "dft", "known_error": "Our tests don't cover a spectrum that fails its checks."}, "notes": ["Optical spectrum by independent particles, in the DFT code with r²SCAN, without excitons, local fields, phonons or spin–orbit coupling. Every transition is moved up by 1.48 eV, which makes the least direct gap 1.57 eV, as in HSE06. That is also its band gap.", "The remaining notes are on the crystal's structure and ground state.", "r²SCAN can make the volume of a compound of divalent Eu 5% too small.", "r²SCAN puts europium's filled 4f states too high, so the real gap may be much wider than r²SCAN's.", "r²SCAN can choose the wrong magnetic order, or give one to a crystal that really has none."], "caution": "Some of these results are doubtful; see the notes after them.", "structure": {"cell": {"a": 8.07}, "sites": [["Na", "4a", 0, 0, 0], ["Eu", "4b", 0.5, 0.5, 0.5], ["Hf", "4c", 0.25, 0.25, 0.25], ["Nb", "4d", 0.75, 0.75, 0.75], ["O", "24g", 0.5048, 0.25, 0.25]], "relaxed_in": "r²SCAN", "starting_structure": "a calculated one from the Materials Project"}, "values": {"refractive_index_at_589_nm": null, "onset_of_direct_absorption_at_1_per_μm_eV": null}, "ground_state": {"method": "r²SCAN", "program": "dft", "energy_above_hull_meV_per_atom": 29, "magnetic_order": "ferromagnetic", "kind_of_order_is_decided_in_this_method": false}, "notes_on_the_results": {"notes": ["The unshifted direct gap is under 0.15 eV. The dipoles grow as one over that gap, and a shift doesn't shrink them, so the absorption near the edge can be far too high. So none of the figures in these notes is given as a value.", "The transition across r²SCAN's least direct gap, at Γ, is weak: its Kane energy 2|p|²/m is 0.12 eV, as a mean over polarisations. Both ends of the gap are degenerate there, and the Kane energy is for one state at one end, summed over those at the other. If their numbers differ, that one state is at the end with fewer. No transition at that point up to 3.0 eV higher has a mean Kane energy of 1 eV. But absorption is strong just above that gap, from transitions at other k-points, so this one doesn't describe the edge, which is given no Kane energy.", "Averaged over polarisations, absorption reaches 1 per μm (10⁴ cm⁻¹) at 1.57 eV, which is at the band gap of 1.57 eV, and 10 per μm at 1.64 eV. At 589 nm (2.10 eV) it is 15 per μm.", "Up to 9 eV, the mean ε₂, smoothed by 0.1 eV, has peaks of 3.6 at 2.3 eV, 6.6 at 6.8 eV and 5.1 at 8.7 eV.", "With the ions held, the mean permittivity is 5.43 in the static limit, for a long-wave index of 2.33. At 589 nm the refractive index is 2.35. That photon's energy lies above the direct gap, so the index there is the real part of a complex one, and can change fast with the wavelength. The index doesn't rise from 656 nm to 486, where it is 2.47 and 1.84, so it has no Abbe number.", "Sunlight (AM1.5G) offers 26.5 mA/cm² above the band gap of 1.57 eV, of which a film 500 nm thick on a mirror, with no reflection at its front, absorbs 26.2. With only the radiative loss of a perfect absorber with that gap, the film's efficiency would be 30.7%.", "The shift exceeds the gap that it corrects, so the strength of the absorption near the edge is uncertain. In a magnet one shift for all transitions is crude, and those within an ion's own shell, which colour many such crystals, are missing. r²SCAN misplaces the f levels of Eu, so the transitions from or to them are unreliable.", "The remaining notes are on the crystal's structure and ground state.", "The magnetic order is undecided, since the lowest states are too close to rank with confidence."]}, "run_times": {"this_property": ["HSE06 single point (10 atoms, 4×4×4 k-mesh, spin-polarised): 17 s on 16 vCPUs (Intel Xeon).", "r²SCAN single point with independent-particle optics (10 atoms, 864 k-points, 106 bands, k·p interpolation between the k-points, spin-polarised): 1.8 min on 4 vCPUs (Intel Xeon).", "r²SCAN single point with independent-particle optics (10 atoms, 864 k-points, 1 k-point for the optics, 35 empty bands, spin-polarised): 2.1 min on 4 vCPUs (Intel Xeon).", "Together these used 20 vCPU-minutes."]}}